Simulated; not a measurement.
{"formula": "NaAgO", "space_group": "I4/mmm", "property": "electronic permittivity and Born charges", "method": {"name": "HSE06 perturbation theory, with the ions held, on the structure from r²SCAN", "program": "dft", "known_error": "In our tests of HSE06 on 19 crystals without moments, the electronic permittivity was typically 2% from the measured one, and at worst 35% too low."}, "notes": ["The indices and the reflectance, at normal incidence, hold well below the gap and above the vibrations, and the polarisability is by Clausius and Mossotti's relation. A single permittivity is a mean over directions, and the single index and the reflectance follow from the mean electronic permittivity. The principal indices are listed lowest first, and the birefringence is their spread.", "Tensors have x along a and y in the plane of a and b, and a Born tensor is that of the atom at its site's listed position, with a row for each direction of the field.", "The structure's stability wasn't tested in HSE06.", "The remaining notes are on the crystal's structure and ground state.", "r²SCAN puts Cu's and Ag's filled d levels too high, so such a compound's gap is typically 0.8 to 1.5 eV too narrow, and can close."], "structure": {"cell": {"a": 9.426, "c": 4.6}, "sites": [["Na", "8i", 0.3405, 0, 0], ["Ag", "8h", 0.3421, 0.3421, 0], ["O", "8j", 0.1903, 0.5, 0]], "relaxed_in": "r²SCAN", "starting_structure": "a measured one from the Crystallography Open Database"}, "values": {"electronic_permittivity": 3.84, "refractive_index": 1.96, "principal_refractive_indices": [1.824, 2.023, 2.023], "birefringence": 0.199, "reflectance_below_the_gap": 0.105, "electronic_polarisability_Å3_per_formula_unit": 5.93, "electronic_permittivity_tensor": [[4.09, 0, 0], [0, 4.09, 0], [0, 0, 3.33]], "born_charges_e": [{"site": "Na", "mean": 1.09, "tensor": [[0.9, 0, 0], [0, 1.24, 0], [0, 0, 1.12]]}, {"site": "Ag", "mean": 0.57, "tensor": [[0.91, -0.83, 0], [-0.83, 0.91, 0], [0, 0, -0.1]]}, {"site": "O", "mean": -1.66, "tensor": [[-1.59, 0, 0], [0, -2.37, 0], [0, 0, -1.02]]}]}, "ground_state": {"method": "r²SCAN", "program": "dft", "energy_above_hull_meV_per_atom": 0, "magnetic_order": "none"}, "run_times": {"this_property": ["HSE06 single point (12 atoms, 24 k-points): 14 s on 16 vCPUs (AMD EPYC).", "HSE06 DFPT permittivity and Born charges with their ground state (12 atoms, 24 k-points, further k-points of its own for the field's response): 58 s on 16 vCPUs (AMD EPYC).", "Together these used 19 vCPU-minutes."]}}